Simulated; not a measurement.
{"material": "amorphous Y₄₈Zr₃₀Al₂₂ oxide", "family": "amorphous high-κ oxides", "design": {"base": "Y", "second": "Zr", "second_percent": 30, "third": "Al", "third_percent": 22, "fourth": null, "fourth_percent": 0, "nitrogen": 0}, "nominal_atomic_percent": {"Al": 8.3, "O": 62.26, "Y": 18.11, "Zr": 11.32}, "method": "The learned potential PET-MAD-S 1.6 cooled 6 melts of about 98 atoms (starting temperature 3800 to 4500 K) at 83 to 99 K/ps, with its pressure corrected to DFT's, to 45% of their starting temperature, and then to 300 K in a few ps. r²SCAN+rVV10 then relaxed each glass's atoms and volume at 0 K. Springs kept the hot anions from pairing. So fast a quench leaves more disorder than a real glass has, and the composition may really crystallise or unmix. VASP then calculated the cells in r²SCAN+rVV10 at one k-point, without spin. A cell counts as relaxed if no force is over 0.15 eV/Å. A learned potential proposes how the ions follow a strain or a field, and directions in which it slides are pinned. That can leave one cell's modulus a fifth too high. The moduli are Voigt's averages, an upper bound. Neighbours are counted within 1.32 times the cation's usual distance to its three nearest anions, and their means are over the cations. The mean bond length averages each kind of bond's median. The formation energy is from the elements' crystals and molecules, whose runs had their own cutoff and k-meshes, with no correction. The electrons' responses are plain r²SCAN's. The spectrum is of independent electrons on a finer mesh, with the empty bands raised by HSE06's shift. Tauc's line is fitted where α is 30,000 to 200,000 per cm, and no gap is given where it ends well below the cells' lowest transitions. The index is at 633 nm, from ε∞ in a finite field, with that spectrum's dispersion.", "check_against_measurements": {"summary": "Against measurements on dense films and bulk glasses of oxides and oxynitrides, this method's mean error, and its root-mean-square error in a change, were: density 1% low and 5% (45 cases); Young's modulus 18% low and 21% (29 cases); index 1% high and 3% (34 cases); dielectric constant κ 3% low and 37% (76 cases); Tauc gap 13% low and 23% (31 cases, and 1 with no value). Over amorphous materials of all sorts, they were 1% high and 2% for 50 bond lengths, and 1% high and 13% for 53 coordination numbers. No formation energy or thermal conductivity was compared.", "properties": {"density": {"bar": "met", "least_change_taken_as_resolved": "12%"}, "Young's modulus": {"bar": "missed, with an error in a change of 21% (23% among films), against a bar of 11% and 64% for predicting no change", "least_change_taken_as_resolved": "26%"}, "refractive index": {"bar": "missed, with an error in a change of 4.1% among films, against a bar of 3.5% and 19% for predicting no change", "least_change_taken_as_resolved": "7%"}, "dielectric constant κ": {"bar": "missed, with an error in a change of 37% (45% among films), against a bar of 15% and 90% for predicting no change", "least_change_taken_as_resolved": "57%"}, "Tauc gap": {"bar": "missed, with an error in a change of 23%, against a bar of 9% and 39% for predicting no change", "least_change_taken_as_resolved": "26%"}, "mean bond length": {"bar": "missed, with an error in a change of 2.7% among films, against a bar of 2% and 22% for predicting no change", "least_change_taken_as_resolved": "4%"}, "mean coordination number": {"bar": "missed, with an error in a change of 13% (15% among films), against a bar of 10% and 69% for predicting no change", "least_change_taken_as_resolved": "17%"}}}, "known_limit": "In the comparison with measurements, five of nine films with much La or Zr had a calculated κ of 1.6 to 1.8 times the measured one, though two of LaLuO₃ had a third too little. So a rise in κ that comes from adding either may not be real.", "density_g_per_cm3": {"mean": 4.906, "standard_error": 0.065, "cells": 6}, "youngs_modulus_gpa": {"mean": 124.087, "standard_error": 6.161, "cells": 6}, "refractive_index": {"mean": 1.995, "standard_error": 0.016, "cells": 4}, "static_dielectric_constant": {"mean": 17.921, "standard_error": 1.027, "cells": 4}, "tauc_gap_ev": {"mean": 5.377, "standard_error": 0.053, "cells": 4}, "mean_coordination": {"mean": 5.973, "standard_error": 0.075, "cells": 6}, "mean_bond_length_angstrom": {"mean": 2.163, "standard_error": 0.005, "cells": 6}, "formation_energy_ev_per_atom": {"mean": -3.666, "standard_error": 0.01, "cells": 6}, "reuss_lower_bound_on_youngs_modulus_gpa": 111.482, "neighbours": {"Al": {"O": {"number": 4.265, "median_distance_angstrom": 1.777}}, "O": {"Al": {"number": 0.568, "median_distance_angstrom": 1.777}, "Y": {"number": 1.91, "median_distance_angstrom": 2.305}, "Zr": {"number": 1.141, "median_distance_angstrom": 2.117}}, "Y": {"O": {"number": 6.57, "median_distance_angstrom": 2.305}}, "Zr": {"O": {"number": 6.269, "median_distance_angstrom": 2.117}}}, "spectrum": {"note": "Near and below the gap it includes the defect states that so fast a quench leaves.", "photon_energy_ev": [4.4, 4.9, 5.4, 5.9, 6.4, 6.9, 7.4, 7.9, 8.4], "epsilon_2": [0.0, 0.0, 0.044, 0.35, 1.226, 2.325, 3.352, 4.067, 4.729]}, "notes_on_the_results": {"remarks": ["HSE06's highest filled and lowest empty levels at Γ, which may be a defect's, lie 5.22, 5.17, 5.29, 5.48 eV apart in the cells. It puts the six levels on each side of the gap 1.12 eV further apart, on average, than r²SCAN does.", "Tauc's line is fitted to the cells' mean r²SCAN spectrum of independent electrons, raised by that much, where α is 30,000 to 200,000 cm⁻¹. α first reaches 10,000 cm⁻¹ at 5.55 eV and 100,000 cm⁻¹ at 6.20 eV.", "The cells' own indices are 2.002, 2.035, 1.969, 1.971, and those cells' mean density is 4.948 g/cm³."]}, "run_times": ["melt and quench on the learned potential PET-MAD-S 1.6 (with VASP's single points, to correct its pressure), 6 runs (98 to 101 atoms): 7,141 to 10,897 s each on 4 vCPUs (AMD EPYC).", "r²SCAN+rVV10 relaxation in VASP, 6 runs (98 to 101 atoms): 291 to 909 s each on 16 vCPUs (AMD EPYC, Intel Xeon).", "r²SCAN response to a field in VASP, 4 runs (98 to 101 atoms): 1,328 to 2,577 s each on 16 vCPUs (AMD EPYC).", "r²SCAN+rVV10 force constants in VASP, 4 runs (98 to 101 atoms): 465 to 1,028 s each on 16 vCPUs (AMD EPYC).", "r²SCAN+rVV10 elastic constants in VASP, 6 runs (98 to 101 atoms): 778 to 1,103 s each on 16 vCPUs (AMD EPYC, Intel Xeon).", "HSE06 levels in VASP, 4 runs (98 to 101 atoms): 209 to 425 s each on 16 vCPUs (AMD EPYC).", "r²SCAN optical spectrum in VASP, 4 runs (98 to 101 atoms): 609 to 1,165 s each on 16 vCPUs (AMD EPYC)."]}